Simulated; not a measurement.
{"series": "The size of Ni on a site in metals", "what_changes": "the host", "about": "These values are gathered from the members' own records, and the series may have further members that aren't given here. A pair of members is compared in the methods that have both. The methods disagree on it if two put it in opposite orders, each by more than any stated margin, and it's otherwise too close to tell if one is within that margin. Signs are counted likewise. A percentage is null where the mean size is within the margin. Agreement between methods doesn't show that they're right.", "quantities": [{"quantity": "the relaxation volume, in Å³", "methods_and_checks": ["Plane-wave PAW DFT, from supercells' stresses, with each method on its own lattice. On about 4×4×4 k-points the main method (PBEsol, or RPBE in Fe, Co and Ni) missed 63 measured volumes of solutes and vacancies in elemental metals by just over 25% of their mean size on average, with every clear sign right, which narrowly fails a mark that was set beforehand. It was worst in iron and for both vacancies that were checked, whose contractions came out about twice the measured ones. No compound was checked. The series' departures from straight lines depend on the k-mesh, and are unsure."], "members": [{"member": "bcc Fe", "RPBE": 3.7, "PBEsol": 1.2}, {"member": "bcc Mo", "PBEsol": -4.1, "r²SCAN": -4.3, "RPBE": -3.8}, {"member": "bcc Ta", "PBEsol": -6.9, "r²SCAN": -7.4, "RPBE": -7.0}, {"member": "bcc W", "PBEsol": -4.0, "r²SCAN": -4.0, "RPBE": -3.7}, {"member": "fcc Ag", "note": "In this host even 6×6×6 k-points leave a solute's relaxation volume somewhat uncertain.", "PBEsol": -6.4, "r²SCAN": -7.2, "RPBE": -8.2}, {"member": "fcc Al", "PBEsol": -10.9, "r²SCAN": -9.3, "RPBE": -10.6}, {"member": "fcc Au", "PBEsol": -6.0, "r²SCAN": -6.4, "RPBE": -6.6}, {"member": "fcc Co", "RPBE": -0.1, "PBEsol": -0.1}, {"member": "fcc Cu", "PBEsol": -1.2, "r²SCAN": -1.3, "RPBE": -1.6}, {"member": "fcc Pt", "PBEsol": -3.8, "RPBE": -3.7}, {"member": "fcc Rh", "PBEsol": -2.5, "r²SCAN": -2.3, "RPBE": -2.5}, {"member": "hcp Co", "RPBE": 0.0, "PBEsol": 0.0}, {"member": "hcp Ru", "PBEsol": -2.4, "r²SCAN": -2.4, "RPBE": -2.2}, {"member": "hcp Ti", "PBEsol": -8.1, "r²SCAN": -8.7, "RPBE": -8.1}], "agreement": {"margin": 0.7, "PBEsol against RPBE": {"on_each_member's_sign": {"agree": 12, "disagree": 0, "too_close_to_tell": 2}, "on_each_pair's_order": {"agree": 81, "disagree": 0, "too_close_to_tell": 10}, "mean_difference": -0.0571, "mean_absolute_difference_as_percent_of_the_mean_size": 10.7, "mean_absolute_difference_in_changes_between_members_as_percent_of_their_mean_size": 18.5}, "r²SCAN against RPBE": {"on_each_member's_sign": {"agree": 10, "disagree": 0}, "on_each_pair's_order": {"agree": 38, "disagree": 0, "too_close_to_tell": 7}, "mean_difference": 0.1, "mean_absolute_difference_as_percent_of_the_mean_size": 9.2, "mean_absolute_difference_in_changes_between_members_as_percent_of_their_mean_size": 20.2}}}]}